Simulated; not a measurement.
{"formula": "Nb3Sb3O13", "space_group": "Cm", "property": "Bader charges", "method": {"name": "r²SCAN, with Bader's analysis of the density", "program": "our DFT code", "known_error": "In our tests on over 100 crystals, our DFT code's and VASP's mean charges of an element differed by 0.01 e in the median, and by about 0.3 e at most, in perchlorates, where our DFT code's match a calculation with all the electrons."}, "notes": ["Sites are numbered by element in the order of the structure's list, and are given only where an element's atoms differ by 0.05 e or more.", "A Bader charge is not an oxidation state: in a salt it's usually smaller, and in an alloy it also counts how the atoms share the space.", "Our own script averages the atoms' charges, and gives any maximum of the density on a bond between two like atoms of a non-metal or metalloid to those atoms.", "The values leave out spin–orbit coupling.", "The remaining notes are on the crystal's structure and ground state.", "In a wide-gap oxide of Ti, V, Nb, Ta, Mo or W, the gap in r²SCAN is typically 0 to 15% below the measured edge of absorption, by our tests."], "structure": {"cell": {"a": 13.012, "b": 7.399, "c": 7.472, "beta": 124.83}, "sites": [["Nb", "2a", 0, 0, 0], ["Nb", "4b", 0.2497, 0.2487, 0.5287], ["Sb", "2a", 1.0031, 0, 0.5086], ["Sb", "4b", 0.2533, 0.2625, 0.0884], ["O", "2a", 0.0632, 0, 0.8129], ["O", "2a", 0.3035, 0, 0.5558], ["O", "2a", 0.6778, 0, 0.9969], ["O", "2a", 0.7027, 0, 0.4576], ["O", "2a", 0.9487, 0, 0.1988], ["O", "4b", 0.1228, 0.1908, 0.565], ["O", "4b", 0.1414, 0.1891, 0.1838], ["O", "4b", 0.3707, 0.3137, 0.416], ["O", "4b", 0.3815, 0.3154, 0.8192]], "relaxed_in": "r²SCAN", "starting_structure": "a calculated one from the Materials Project"}, "values": {"mean_charges_e": {"Nb": 2.9, "Sb": 2.38, "O": -1.22}, "charges_of_unlike_sites_e": {"Sb1": 3.15, "Sb2": 2.0, "O1": -1.27, "O2": -1.15, "O3": -1.24, "O4": -1.14, "O5": -1.27, "O6": -1.19, "O7": -1.28, "O8": -1.29, "O9": -1.14}, "mean_basin_volumes_Å3": {"Nb": 9.2, "Sb": 17.3, "O": 15.1}}, "ground_state": {"method": "r²SCAN", "program": "our DFT code", "energy_above_hull_meV_per_atom": 30, "magnetic_order": "none"}, "notes_on_the_results": {"notes": ["The basins leave out 7% of the cell, where the density is under 0.001 electrons per bohr³."]}, "run_times": {"this_property": ["Our DFT code, r²SCAN single point with Bader charges (19 atoms, 5×5×5 k-mesh): 19 s on 16 vCPUs (AMD EPYC)."]}}